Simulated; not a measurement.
{"step": "SiHBr2* → SiBr2* + H*", "face": "ScSi(010)", "about": "Part of a network of reactions for the thermal atomic layer deposition of ScSi on itself. The slab was cut from the crystal at rev-vdW-DF2's lattice (a = 3.975, b = 9.870, c = 3.658 Å), and is 7.6 Å thick, with its lowest 50% of atoms held and Sc and Si outermost. In rev-vdW-DF2 it had the lowest surface energy of 26 endings of 9 low-index faces that aren't polar, each in its smallest cell, at chemical potentials midway between those of the film's equilibria with its two neighbouring solids. In rev-vdW-DF2's tests of this slab with Cl, CO and an adatom, a finer k-mesh than the energies' moved an energy of adsorption by up to 0.01 eV (0.6%), a wider cell (where the site was the same) by 0.007 eV (0.3%), and more held layers by 0.02 eV (1.1%), where the percentages are of those energies' mean size. Its low work function can bring the program's warning of density in the vacuum, but 7.5 Å more vacuum moved the energies of HN(CH₃)₂, CH₃ and Br by at most 0.001 eV (0.1% of their binding).", "method": "Plane-wave PAW DFT in our DFT code. rev-vdW-DF2 made the structures and vibrations, from starts that learned potentials proposed, and r²SCAN+rVV10, optB88-vdW and RPBE are single points on those structures. optB88-vdW is close kin to rev-vdW-DF2, so their agreement shows little, and RPBE has no dispersion, so it binds large fragments too weakly. A star marks what is adsorbed. Each fragment is alone in its cell on a clean face, where a film that grows is crowded and rough. Energies are electronic, with no zero-point energy unless they say so. The slab is Sc32Si32, with its lowest 32 atoms held, in a cell of 1.16 nm² by 25 Å, with a dipole correction. Its k-mesh is 2×2 shifted for structures and 3×3 for energies, which are extrapolated from a Gaussian smearing of 0.2 eV. Each energy had a search for lower electronic states. rev-vdW-DF2's also tested for a magnet, and the other methods have spin only where it found one. Wavenumbers are with the slab held still, so by the reduced mass the stretch of a bond to one of its atoms is too low, by up to about half where that atom is much the lighter. Reactants and products are each at their lowest found, and apart, from runs that aren't among those timed here. Atoms count as bonded within 1.22 times the sum of their covalent radii plus 0.1 Å, and hollows of different stacking aren't told apart.", "search": "The learned potential PET-MAD began 36 scans and 80 guesses with the bonds half made, and refined the lowest. Another learned potential climbed from 32 copies of the lowest tops. DFT tried 3 of the lowest paths, and a lower one may exist. Moves between sites and conformers are taken to be faster than the step. One calculator jumped between all these structures, which is the likely cause of any warning on its trajectory's energy.", "known_errors": ["Against 15 barriers of small molecules on Ru, Rh, Ir and NiAl, derived from measurements (three are those of functionals that match molecular beams, one of them RPBE), the mean absolute error was 0.41 eV (46% of the mean size) in rev-vdW-DF2, 0.50 (55%) in r²SCAN+rVV10, 0.35 (39%) in optB88-vdW and 0.16 (18%) in RPBE. On average rev-vdW-DF2 put the 7 from the gas 0.56 eV (77%) too low, the 5 splittings on the surface 0.29 eV (31%) too low and the 3 recombinations 0.28 eV (22%) too high. In rev-vdW-DF2, 29 differences between them of over 0.2 eV (0.87 on average) were 58% off, and 86% had the right sign. So rev-vdW-DF2 missed our pass mark (0.2 eV and 25%, with differences under 50% off and 85% right in sign). RPBE met it. Trends between faces are barely tested. No measured case had a halogen, a precursor or a large ligand, or was on Mo or a silicide.", "A random 162 steps were searched again on PET-MAD alone, about three times as hard and from another seed. In rev-vdW-DF2 its top was over 0.1 eV lower (about 14% of a typical barrier) in 24, and that much higher in 11. Only 10 of the lower ones were converged saddles that lead to the products, and those were at most 0.5 eV lower.", "As a test of the program alone, VASP made r²SCAN+rVV10 single points on the same structures for 1099 steps of smaller fragments without spin. Its barriers differed from our DFT code's by a mean 0.004 eV (0.6% of their mean size), and by at most 0.03."], "outcome": "On the lowest proposed path DFT couldn't converge this step's saddle, so the barrier is only an estimate, which may be too high or too low. The top is no stationary point: DFT relaxed it with its reacting coordinates held where PET-MAD's path was highest, and with springs on any other bond within the adsorbate that was about to part. ", "reaction_energy_eV": {"rev-vdW-DF2": -0.34, "r²SCAN+rVV10": -0.3, "optB88-vdW": -0.35, "RPBE": -0.2, "range": "0.15 eV, 50% of their mean size (0.05 eV without RPBE)", "signs": "agree"}, "in_rev-vdW-DF2": {"apart": {"SiHBr2*": "Si to 2 Sc and 1 Si; H to 1 Sc; Br to 2 Sc", "SiBr2*": "Br to 2 Sc (×2); Si to 4 Sc and 1 Si", "H*": "H to 2 Sc"}, "at_the_top": {"bonds_to_the_slab_Å": {"Br1–Sc(s)": [2.54], "Si2–Si(s)": [2.41], "Si2–Sc(s)": [3.17, 3.17, 3.19], "H3–Sc(s)": [1.9], "Br4–Sc(s)": [2.54]}, "own_bonds_Å": {"Br1–Si2": 2.77, "Si2–Br4": 2.78}, "bader_charge_e": -1.59, "bader_charges_e": {"Br1": -0.61, "Si2": 0.17, "H3": -0.53, "Br4": -0.62}, "work_function_eV": {"clean": 2.93, "with_it": 4.38}, "d_band_centre_of_the_bonded_atoms_when_clean_eV": 1.38, "largest_move_of_a_slab_atom_Å": 0.21, "wavenumbers_cm-1": "518i 15 20 34 66 93 132 155 176 231 341 1274", "structure_Å": "Br1 0.00 0.00 2.64; Si2 -0.36 2.65 1.91; H3 2.21 2.86 2.08; Br4 -0.39 5.33 2.63; Sc(s) -0.14 -0.21 0.11; Si(s) -0.35 2.50 -0.50; Sc(s) -0.56 5.24 0.10; Sc(s) 2.31 2.52 0.21; Sc(s) -3.00 2.50 0.11"}}, "run_times": ["a search for a fragment's poses with the learned potential PET-MAD (68 atoms): 559 s on 16 vCPUs (Intel Xeon).", "a search for a step's saddles with the learned potential PET-MAD (68 atoms): 2,797 s on 16 vCPUs (AMD EPYC).", "rev-vdW-DF2 search for a saddle and its ends in our DFT code, with the learned potential PET-MAD choosing the steps (68 atoms): 1,268 s on 16 vCPUs (Intel Xeon).", "rev-vdW-DF2 relaxation of a slab in our DFT code (64 atoms): 66 s on 16 vCPUs (Intel Xeon).", "rev-vdW-DF2 single point on a slab in our DFT code, with a search for lower electronic states, 3 runs (64 to 68 atoms): 26 to 434 s each on 16 vCPUs (AMD EPYC, Intel Xeon).", "r²SCAN+rVV10 single point on a slab in our DFT code, with a search for lower electronic states, 2 runs (64 to 68 atoms): 99 to 201 s each on 16 vCPUs (AMD EPYC, Intel Xeon).", "optB88-vdW single point on a slab in our DFT code, with a search for lower electronic states, 2 runs (64 to 68 atoms): 33 to 34 s each on 16 vCPUs (AMD EPYC).", "RPBE single point on a slab in our DFT code, with a search for lower electronic states, 2 runs (64 to 68 atoms): 41 to 48 s each on 16 vCPUs (AMD EPYC, Intel Xeon).", "searches for saddles and their ends with a learned potential, and not DFT (68 atoms): 28 s on one shared H100.", "rev-vdW-DF2 force constants of an adsorbate by finite differences in our DFT code (68 atoms): 452 s on 16 vCPUs (Intel Xeon)."]}